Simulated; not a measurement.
{"formula": "CeNiIn", "space_group": "P-62m", "property": "magnetic ordering temperature, exchange couplings and magnons", "method": {"name": "r²SCAN linear response, with a classical Monte Carlo", "program": "The DFT code and UppASD 6.0.2"}, "notes": ["The spins are turned slightly, with all the electrons free to relax, and the energy is mapped on E = −Σ J e·e over pairs of unit vectors, so a positive J favours parallel spins.", "The response is on a k-mesh of 256 points, with 192 empty bands and a smearing of 0.1 eV.", "The Curie–Weiss temperature is much rougher than an ordering temperature, and can have the wrong sign where couplings compete.", "The remaining notes are on the crystal's structure and ground state.", "r²SCAN leaves the 4f electron of trivalent Ce at the Fermi level, which can make an insulator a metal. A partly filled 4f shell has several states in r²SCAN, and a calculation can end in one that is up to 0.1 eV per atom above the lowest."], "caution": "Some of these results are doubtful; see the notes after them.", "structure": {"cell": {"a": 7.491, "c": 3.922}, "sites": [["Ce", "3f", 0.4171, 0, 0], ["Ni", "1a", 0, 0, 0], ["Ni", "2d", "1/3", "2/3", 0.5], ["In", "3g", 0.7548, 0, 0.5]], "relaxed_in": "r²SCAN", "starting_structure": "a calculated one from the Materials Project"}, "values": {"neel_temperature_K": null}, "measured": ["Measurements find no magnetic order, down to 0.05 K (quoted by Klicpera et al., Acta Physica Polonica A, 2017)."], "ground_state": {"method": "r²SCAN", "program": "dft", "energy_above_hull_meV_per_atom": 0, "magnetic_order": "antiferromagnetic", "kind_of_order_is_decided_in_this_method": false}, "notes_on_the_results": {"notes": ["Because of the f moments of Ce, none of the figures below is given as a value.", "In this calculation it is a metal. Its spins are Ce 0.74 μB, with what they induce around them. Spin–orbit coupling is left out, and the functional describes the f moments of Ce badly, so what follows may be far from the truth.", "The chief couplings in meV, each with the first atom's number of such neighbours and how their spins lie: Ce–Ce −1.82 (1.33 at 3.90 Å, opposed), +0.71 (1.33 at 3.90 Å, parallel), −0.57 (1.33 at 3.90 Å, opposed), −2.32 (1.33 at 3.92 Å, parallel), −0.17 (0.667 at 3.92 Å, parallel), −0.87 (0.667 at 5.41 Å, parallel), −0.35 (1.33 at 5.41 Å, parallel), +0.20 (2.67 at 5.53 Å, parallel), −0.17 (2.67 at 5.53 Å, opposed), −0.03 (2.67 at 5.53 Å, opposed), −0.42 to +0.16 (6 at 7.49 Å, 67% opposed), −0.20 to +0.30 (12 at 8.46 Å, 67% opposed). They are chosen by strength, number and nearness, and the strongest left out is Ce–Ce −0.54 (1.33 at 7.56 Å, opposed), +0.37 (0.667 at 7.56 Å, parallel).", "All of one atom's couplings add up to: Ce +3.53 meV. In such a sum each counts as positive where it favours this order. The model fades them out between 7 and 14 Å, and each sum is of the faded ones, though the chief couplings are given whole. Pairs that the crystal's symmetry relates have different couplings in this order, which no Heisenberg model on a rigid lattice would give. The couplings are therefore averaged, and then add up to: Ce −2.68 meV. In the model, parallel spins lie 2.7 meV per spin above this order, with the structure held.", "Cooled in UppASD, the model ends in a spiral or canted state, 4.4 meV per spin below this order. In that state the Ce–Ce pairs at 3.92 Å that are parallel in this order have a mean cosine of −1.00, and the Ce–Ce pairs at 8.46 Å that are opposed in this order have a mean cosine of +0.33. That is for the averaged couplings. With those that were calculated, a small turn lowers this order's energy markedly, so a canted state or another order may lie lower.", "In a classical Monte Carlo (UppASD) the cooled state orders at 15 K, against 24 K in mean field. That state isn't the collinear order that was calculated. Couplings from small turns may not hold so far from the calculated order, so they suggest only that turning some spins would lower it. Moments this small change their size as they turn, which the model leaves out, so the temperatures may be wrong by a factor of two or more. The Curie–Weiss temperature is −31 K.", "The remaining notes are on the crystal's structure and ground state.", "The magnetic order is undecided, since the lowest states are too close to rank with confidence. Only some starts reach its moments, and DFT often gives such a metal moments that the real one lacks, so this one's may not be real.", "In its magnetic order, a distortion shifts atoms by up to 0.03 Å, which is averaged out in the structure that is given."]}, "run_times": {"this_property": ["r²SCAN single point (18 atoms, 48 k-points, spin-polarised, light settings): 2.5 min on 4 vCPUs (AMD EPYC).", "r²SCAN single point with exchange couplings (18 atoms, 256 k-points, spin-polarised): 62 min on 32 vCPUs (AMD EPYC).", "UppASD, classical Heisenberg Monte Carlo temperature scan with the model's ground state (6 spins and 582 couplings per cell, supercells of some thousands of spins): 71 s on 16 vCPUs (AMD EPYC).", "Together these used 34 vCPU-hours."]}}